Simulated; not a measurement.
{"formula": "LiGdMnO3", "space_group": "Cmcm", "property": "refractive index and optical absorption", "method": {"name": "r²SCAN+U by independent particles, moved to HSE06's gap, without excitons, local fields, phonons or spin–orbit coupling", "program": "dft", "known_error": "We have no test on magnets, and in our tests on 54 other crystals with direct gaps over 1.2 eV, it missed the refractive index measured below the gap by 3% on average."}, "notes": ["HSE06 can hold up moments and open a false gap in a compound that is really a metal, as many with one d electron or a mixed valence are.", "The onsets share the error of HSE06's gap. In our tests on 44 magnetic insulators of 3d metals, HSE06 missed the measured gap, mostly an edge of absorption, by 0.7 eV on average, and was usually too wide.", "The remaining notes are on the crystal's structure and ground state.", "In our tests on oxides, the gap in r²SCAN with a U missed measured ones by 0.5 eV on average, and was about as often too wide as too narrow.", "r²SCAN+U can choose the wrong magnetic order, or give one to a crystal that really has none."], "caution": "Some of these results are doubtful; see the notes after them.", "structure": {"cell": {"a": 3.35, "b": 13.89, "c": 6.185}, "sites": [["Li", "4c", 0, 0.35, 0.25], ["Gd", "4a", 0, 0, 0], ["Mn", "4c", 0, 0.7019, 0.25], ["O", "4c", 0, 0.4911, 0.25], ["O", "8f", 0, 0.1629, 0.4972]], "relaxed_in": "r²SCAN+U (U = 1.7 eV on Mn)", "starting_structure": "a calculated one from the Open Quantum Materials Database"}, "values": {"refractive_index_at_long_wavelengths": 2.04, "electronic_permittivity": 4.15, "refractive_index_at_589_nm": 2.1, "refractive_index_at_589_nm_by_polarisation": {"along a": 2.08, "along b": 2.11, "along c": 2.11}, "birefringence_at_long_wavelengths": 0.041, "birefringence_at_589_nm": 0.034, "abbe_number": null, "onset_of_direct_absorption_at_1_per_μm_eV": 2.96, "onset_above_band_gap_eV": 1.92, "onset_of_direct_absorption_at_10_per_μm_eV": 4.89, "direct_absorption_at_589_nm_per_μm": 0.01, "efficiency_of_an_ideal_solar_cell_0.5_μm_thick_by_direct_absorption_percent": 2.0}, "ground_state": {"method": "r²SCAN+U", "program": "dft", "energy_above_hull_meV_per_atom": 299, "magnetic_order": "ferrimagnetic", "kind_of_order_is_decided_in_this_method": false}, "notes_on_the_results": {"notes": ["Every transition is moved up by 0.93 eV, which makes the least direct gap 1.68 eV, as in HSE06. The band gap in HSE06 is 1.04 eV, and without a phonon or the flip of a spin nothing is absorbed between the two.", "The transition across r²SCAN+U's least direct gap, at Γ, is forbidden or nearly so: its Kane energy 2|p|²/m is under 0.01 eV. The first transition at that point whose mean Kane energy is 1 eV or more lies 1.30 eV higher.", "Direct absorption that is under 1 per μm, but can still matter in a thick piece, begins at the least direct gap of 1.68 eV.", "Some polarisation reaches 1 per μm at 2.95 eV, and at 3.99 eV all of them do, a spread of 1.05 eV. By axis, it is first reached at 3.03 eV along a, 3.99 eV along b and 2.95 eV along c.", "Up to 9 eV, the mean ε₂, smoothed by 0.1 eV, has peaks of 0.45 at 3.3 eV and 5.2 at 7.7 eV.", "Light of 589 nm lies above the direct gap, so the index there is the real part of a complex one, which we haven't tested and which can change fast with the wavelength. The mean index rises by 0.0573 from 656 to 486 nm, for an Abbe number of 19.1, which doesn't count, since the crystal absorbs at or near those wavelengths.", "Sunlight (AM1.5G) offers 46.3 mA/cm² above the band gap of 1.04 eV, of which a film 500 nm thick on a mirror, with no reflection at its front, absorbs 3.2 by direct transitions. With only the radiative loss of a perfect absorber with that gap, a film's efficiency would be 2.0%. That is as uncertain as the absorption near the edge.", "The shift exceeds the gap that it corrects, so the strength of the absorption near the edge is uncertain. Where that absorption is strong, the index is uncertain too, even at long wavelengths. In a magnet one shift for all transitions is crude, and those within an ion's own shell, which colour many such crystals, are missing. r²SCAN+U misplaces the f levels of Gd, so the transitions from or to them are unreliable.", "The remaining notes are on the crystal's structure and ground state.", "The magnetic order is undecided, since the lowest states are too close to rank with confidence.", "The gap depends on the order: in r²SCAN+U and on the same k-points, another state, with opposed spins and no net moment, has a gap that is 0.37 eV wider."]}, "run_times": {"this_property": ["HSE06 single point with band energies (12 atoms, 48 k-points, bands at 2 k-points, spin-polarised): 23 s on 16 vCPUs (AMD EPYC).", "r²SCAN+U single point with independent-particle optics (12 atoms, 288 k-points, 144-point k-mesh for the optics, 124 bands, k·p interpolation between the k-points, spin-polarised): 3.0 min on 4 vCPUs (AMD EPYC).", "r²SCAN+U single point with independent-particle optics (12 atoms, 288 k-points, 1 k-point for the optics, 50 empty bands, spin-polarised): 97 s on 4 vCPUs (AMD EPYC).", "Together these used 25 vCPU-minutes."]}}